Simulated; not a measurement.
{"formula": "Rb3Mn2I2Cl5", "space_group": "I4/mmm", "property": "relaxed structure and formation energy", "method": {"name": "r²SCAN+U+rVV10 (U = 1.7 eV on Mn)", "program": "dft", "known_error": "On oxides and halides with a U in our tests, it missed measured formation enthalpies by 0.03 eV per atom and volumes by 2% on average. Its competing phases and elements may have used any of our builds. Put on one zero, their energies agreed within 0.13 meV per atom in nine of ten, but about one magnetic run in fifty ended in another state."}, "notes": ["A learned potential took the relaxation's first steps, and DFT finished it. No distortion of lower symmetry was looked for, except any that an order of spins or orbitals brings, so the crystal may be unstable against one.", "The values with spin–orbit coupling rest on a further run, with no atom moved and the spins started along c. All the others leave it out.", "The hull is built from a list of measured and predicted phases of these elements, in the same method. Most of those were relaxed by a learned potential and then loosely by DFT, which in a few left the potential's cell as it was.", "The energies of the metals with a U, and of O₂, F₂ and Cl₂, each have a shift that is fitted to measured formation enthalpies.", "A label such as Rb1 counts that element's sites, in the structure's order.", "The formation energy is relative to bcc Rb, Mn's fitted energy, solid I₂ and Cl₂'s fitted energy.", "Our list of phases has no other structure of this formula, so none was compared.", "Its gap is called direct or indirect in the zone of the magnetic cell, which is twice as large as the crystal's primitive cell and folds its bands.", "In our tests on five chlorides and bromides, the gap in r²SCAN with a U was up to 1.5 eV too narrow.", "With spin–orbit coupling a gap in r²SCAN+U+rVV10 is usually too narrow, so it needn't be nearer the real one than the gap without.", "r²SCAN+U+rVV10 can choose the wrong magnetic order, or give one to a crystal that really has none."], "values": {"formation_energy_eV_per_atom": -1.811, "energy_above_hull_meV_per_atom": 0, "band_gap_eV": 4.17, "gap_is_direct": false, "least_direct_gap_eV": 4.25, "density_g_per_cm3": 3.68, "volume_Å3_per_atom": 29.95, "magnetic_order": "antiferromagnetic", "kind_of_order_is_decided_in_this_method": true, "net_moment_μB_per_formula_unit": 0.0, "formation_energy_with_spin_orbit_eV_per_atom": -1.806, "band_gap_with_spin_orbit_eV": 3.95, "dimensions_of_bonding": 3, "is_polar": false, "nearest_neighbours_Å": {"Mn–Cl": 2.54, "Mn–I": 2.88, "Rb–Cl": 3.42}, "neighbours": {"Rb1": "12 Cl (8 at 3.53 and 4 at 3.60 Å) [RbCl₁₂ cuboctahedron]", "Rb2": "4 Cl at 3.42 Å and 5 I (4 at 3.67 and 1 at 3.70 Å)", "Mn": "5 Cl (1 at 2.54 and 4 at 2.55 Å) and 1 I at 2.88 Å [MnCl₅I octahedron]", "I": "1 Mn at 2.88 Å and 5 Rb (4 at 3.67 and 1 at 3.70 Å)", "Cl1": "2 Mn at 2.54 Å (180° apart) and 4 Rb at 3.60 Å", "Cl2": "2 Mn at 2.55 Å (175° apart) and 4 Rb (2 at 3.42 and 2 at 3.53 Å)"}, "lowest_mixture_of_other_formulas": [{"formula": "RbMnCl3", "space_group": "P6_3/mmc", "share_of_atoms": 0.694, "formation_energy_eV_per_atom": -1.933, "structure_is_from": "the Materials Project"}, {"formula": "Rb3MnI5", "space_group": "I4/mcm", "share_of_atoms": 0.25, "formation_energy_eV_per_atom": -1.429, "structure_is_by_analogy": true}, {"formula": "RbI", "space_group": "Fm-3m", "share_of_atoms": 0.056, "formation_energy_eV_per_atom": -1.71, "structure_is_from": "the Materials Project"}], "energy_above_that_mixture_meV_per_atom": -16}, "structure": {"cell": {"a": 5.098, "c": 27.661}, "sites": [["Rb", "2a", 0, 0, 0], ["Rb", "4e", 0, 0, 0.1706], ["Mn", "4e", 0, 0, 0.4083], ["I", "4e", 0, 0, 0.3043], ["Cl", "2b", 0, 0, 0.5], ["Cl", "8g", 0, 0.5, 0.0881]], "relaxed_in": "r²SCAN+U+rVV10 (U = 1.7 eV on Mn)", "before_relaxation": {"source": "a calculated one from the Alexandria database", "space_group": "I4/mmm", "cell": {"a": 5.177, "c": 28.277}, "sites": [["Rb", "2a", 0, 0, 0], ["Rb", "4e", 0, 0, 0.1703], ["Mn", "4e", 0, 0, 0.4098], ["I", "4e", 0, 0, 0.3081], ["Cl", "2b", 0, 0, 0.5], ["Cl", "8g", 0, 0.5, 0.0878]]}}, "notes_on_the_results": {"notes": ["Through its 1 I and 5 Cl, Mn shares corners with 5 Mn (Mn–Cl–Mn 175 to 180°). That count leaves out Rb.", "Occupations of the d shells' natural orbitals, out of 1 for each spin, with U = 1.7 eV on Mn: Mn, majority 1.00 × 3, 0.99 × 2 and minority 0.10, 0.09, 0.03 × 3."]}, "run_times": {"relaxation_and_ground_state": ["The learned potential PET-OMat, first guess at the structure, which DFT may not use (12 atoms): 10 s on 4 vCPUs (Intel Xeon).", "r²SCAN+U+rVV10 single point, 8 runs (spin-polarised): from 18 s (12 atoms, 25 k-points) to 36 s (12 atoms, 100 k-points) on 4 vCPUs (Intel Xeon), summing to 3.5 min.", "r²SCAN+U+rVV10 single point, 5 runs (24 atoms, spin-polarised): from 6 s (16 k-points, light settings) to 25 s (75 k-points) on 16 vCPUs, summing to 75 s.", "r²SCAN+U+rVV10 relaxation (12 atoms, 25 k-points, spin-polarised, 5 steps): 9 s on 16 vCPUs (Intel Xeon).", "r²SCAN+U+rVV10 single point with band energies, 3 runs (24 atoms, spin-polarised): from 19 s (15 k-points, bands at 12 k-points) to 62 s (75 k-points, bands at 34 k-points) on 16 vCPUs (Intel Xeon), summing to 2.0 min.", "r²SCAN+U+rVV10+SOC single point with band energies, 2 runs (24 atoms, 15 k-points): 26 s (bands at 12 k-points) and 69 s (with a search for the band edges over many further k-points) on 16 vCPUs.", "Together these used 94 vCPU-minutes."]}}